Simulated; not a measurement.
{"formula": "AgZn3GaS5", "space_group": "P1", "property": "relaxed structure and formation energy", "method": {"name": "r²SCAN", "program": "dft", "known_error": "On compounds other than oxides and halides in our tests, it missed measured formation enthalpies by 0.06 eV per atom and volumes by 1.6% on average. Its competing phases and elements may have used any of our builds. Put on one zero, their energies agreed within 0.13 meV per atom in nine of ten, but about one magnetic run in fifty ended in another state."}, "notes": ["A learned potential took the relaxation's first steps, and DFT finished it. No distortion of lower symmetry was looked for, except any that an order of spins or orbitals brings, so the crystal may be unstable against one.", "The hull is built from a list of measured and predicted phases of these elements, in the same method. Most of those were relaxed by a learned potential and then loosely by DFT, which in a few left the potential's cell as it was.", "In our tests the cohesive energies of 22 transition metals missed by 0.4 eV per atom on average, and a compound carries its elements' errors in proportion.", "A label such as Ag1 counts that element's sites, in the structure's order.", "The formation energy is relative to fcc Ag, hcp Zn, α-Ga and orthorhombic S₈.", "Our list of phases has no other structure of this formula, so none was compared.", "The relaxed crystal is itself among the listed phases, one from the Materials Project.", "r²SCAN puts Cu's and Ag's filled d levels too high, so such a compound's gap is typically 0.6 to 1.1 eV too narrow, and can close."], "structure": {"cell": {"a": 6.339, "b": 6.667, "c": 10.193, "alpha": 70.97, "beta": 90, "gamma": 89.96}, "sites": [["Ag", "1a", 0, 0, 0], ["Ag", "1a", 0.4981, 0.1329, 0.4015], ["Zn", "1a", 0.0056, 0.7866, 0.407], ["Zn", "1a", 0.0064, 0.4077, 0.1982], ["Zn", "1a", 0.497, 0.3434, 0.9973], ["Zn", "1a", 0.5087, 0.9243, 0.8072], ["Zn", "1a", 0.512, 0.5241, 0.6027], ["Zn", "1a", 1.0029, 0.596, 0.8029], ["Ga", "1a", 0.0052, 0.1915, 0.6002], ["Ga", "1a", 0.5057, 0.7268, 0.2027], ["S", "1a", 0.1007, 0.1283, 0.4016], ["S", "1a", 0.1356, 0.5154, 0.6051], ["S", "1a", 0.1349, 0.3567, 1.0011], ["S", "1a", 0.1393, 0.9303, 0.784], ["S", "1a", 0.1457, 0.7206, 0.2161], ["S", "1a", 0.6025, 0.9985, 0.0085], ["S", "1a", 0.6338, 0.6, 0.7976], ["S", "1a", 0.6369, 0.7737, 0.4], ["S", "1a", 0.6377, 0.4181, 0.1877], ["S", "1a", 0.6456, 0.1926, 0.6179]], "relaxed_in": "r²SCAN", "before_relaxation": {"source": "a calculated one from the Materials Project", "space_group": "P1", "cell": {"a": 6.403, "b": 6.75, "c": 10.312, "alpha": 70.9, "beta": 89.97, "gamma": 89.95}, "sites": [["Ag", "1a", 0, 0, 0], ["Ag", "1a", 0.4994, 0.1335, 0.3997], ["Zn", "1a", 0.0009, 0.796, 0.4], ["Zn", "1a", 0.0026, 0.4035, 0.1973], ["Zn", "1a", 0.4963, 0.3381, 0.9981], ["Zn", "1a", 0.5028, 0.9288, 0.8012], ["Zn", "1a", 0.5054, 0.5311, 0.6008], ["Zn", "1a", 0.9989, 0.5976, 0.8022], ["Ga", "1a", 0, 0.197, 0.5993], ["Ga", "1a", 0.501, 0.7292, 0.1993], ["S", "1a", 0.1015, 0.1316, 0.4016], ["S", "1a", 0.1282, 0.523, 0.6012], ["S", "1a", 0.1324, 0.3549, 0.9996], ["S", "1a", 0.1329, 0.9338, 0.7831], ["S", "1a", 0.1407, 0.7194, 0.2128], ["S", "1a", 0.6025, 0.9977, 0.0044], ["S", "1a", 0.6282, 0.6013, 0.7973], ["S", "1a", 0.6317, 0.7784, 0.3961], ["S", "1a", 0.6339, 0.4186, 0.1871], ["S", "1a", 0.6393, 0.1996, 0.6136]]}}, "values": {"formation_energy_eV_per_atom": -0.83, "energy_above_hull_meV_per_atom": 13, "cohesive_energy_eV_per_atom": 3.32, "band_gap_eV": 2.17, "gap_is_direct": true, "least_direct_gap_eV": 2.17, "density_g_per_cm3": 4.36, "volume_Å3_per_atom": 20.36, "magnetic_order": "none", "dimensions_of_bonding": 3, "is_polar": true, "nearest_neighbours_Å": {"Ga–S": 2.27, "Zn–S": 2.29, "Ag–S": 2.52}, "neighbours": {"Ag1 and Ag2": "4 S at 2.52 to 2.56 Å [AgS₄ tetrahedron]", "Zn1, Zn2, Zn3, Zn4, Zn5 and Zn6": "4 S at 2.29 to 2.40 Å [ZnS₄ tetrahedron, angles 106 to 114°]", "Ga1 and Ga2": "4 S at 2.27 to 2.33 Å [GaS₄ tetrahedron]", "S1, S4, S5, S6, S8, S9 and S10": "1 Ga at 2.27 to 2.29 Å, 2 Zn at 2.31 to 2.37 Å and 1 Ag at 2.52 to 2.56 Å", "S2": "1 Ga at 2.33 Å and 3 Zn (1 at 2.38, 1 at 2.39 and 1 at 2.40 Å)", "S3": "3 Zn (2 at 2.29 and 1 at 2.30 Å) and 1 Ag at 2.53 Å", "S7": "4 Zn (2 at 2.33, 1 at 2.34 and 1 at 2.36 Å)"}, "shortest_distances_of_other_pairs_Å": {"Zn–Zn": 3.72, "Zn–Ga": 3.8, "Ag–Zn": 3.8, "Ag–Ga": 3.81}, "lowest_mixture_of_other_formulas": [{"formula": "ZnS", "space_group": "F-43m", "share_of_atoms": 0.6, "formation_energy_eV_per_atom": -0.982, "structure_is_from": "the Materials Project"}, {"formula": "AgGaS2", "space_group": "I-42d", "share_of_atoms": 0.4, "formation_energy_eV_per_atom": -0.634, "structure_is_from": "the Materials Project"}], "energy_above_that_mixture_meV_per_atom": 13}, "notes_on_the_results": {"notes": ["Through its 4 S, Ag1 shares corners with 9 Zn and 3 Ga. Through its 4 S, Ag2 shares corners with 8 Zn and 4 Ga. Through its 4 S, each Zn shares corners with 2 to 4 Ag, 5 to 8 Zn (Zn–S–Zn 105 to 116°) and 2 to 4 Ga. Through its 4 S, Ga1 shares corners with 3 Ag and 9 Zn. Through its 4 S, Ga2 shares corners with 4 Ag and 8 Zn.", "No moments survive from a start with parallel spins.", "The band gap is direct, at Γ."]}, "run_times": {"relaxation_and_ground_state": ["The learned potential PET-MAD, first guess at the structure, which DFT may not use (20 atoms): 21 s on 4 vCPUs (Intel Xeon).", "r²SCAN single point, 2 runs (20 atoms): 33 s (24 k-points, spin-polarised) and 46 s (90 k-points) on 4 vCPUs.", "r²SCAN relaxation (20 atoms, 24 k-points, 4 steps): 12 s on 16 vCPUs (AMD EPYC).", "r²SCAN single point with band energies, 2 runs (20 atoms, 24 k-points): 20 s (bands at 7 k-points) and 5.1 min (bands at 124 k-points) on 4 vCPUs.", "Together these used 32 vCPU-minutes."]}}